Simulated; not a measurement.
{"formula": "Fe3Si", "space_group": "Fm-3m", "property": "sound speeds, the Debye temperature, and rough estimates of the thermal conductivity", "method": {"name": "Christoffel's equation for sound, starting from the crystal as relaxed in optB88-vdW", "program": "VASP 6.6.1", "run_in": "optB88-vdW", "by_quantity": ["Debye temperature, longitudinal speed of sound, transverse speed of sound: optB88-vdW, from the elastic constants"], "in_general": "The elastic constants, from strained cells in the ground state's own method, give the speeds and the Debye temperature. Cahill's model gives the conductivity of a glass, and Slack's formula a rough one for the crystal, with no scattering calculated and the anharmonicity guessed from Poisson's ratio. In our test on 51 measured crystals, with r²SCAN's elastic constants, Slack's was typically off by a factor of 2.6, either way. The ground state's own program gives the stresses. Our own scripts fit the elastic constants to them, and apply the published formulas."}, "structure": {"cell": {"a": 5.598}, "sites": [["Fe", "4a", 0, 0, 0], ["Fe", "8c", 0.25, 0.25, 0.25], ["Si", "4b", 0.5, 0.5, 0.5]], "relaxed_in": "optB88-vdW", "starting_structure": "a measured one from the Crystallography Open Database"}, "values": {"longitudinal_sound_speed_of_a_polycrystal_in_km/s": 6.83, "shear_sound_speed_of_a_polycrystal_in_km/s": 3.57, "Debye_mean_of_the_sound_speeds_in_km/s": 3.94, "highest_sound_speed_in_any_direction_in_km/s": 7.37, "lowest_sound_speed_in_any_direction_in_km/s": 2.7, "acoustic_impedance_of_a_polycrystal_in_MRayl": 50.6, "Debye_temperature_from_the_elastic_constants_in_K": 528, "least_lattice_thermal_conductivity_at_300_K_by_Cahill's_model_in_W/(m_K)": 1.27, "lattice_thermal_conductivity_at_300_K_by_Slack's_formula_in_W/(m_K)": null}, "notes_on_the_results": {"notes": ["Sound, from the elastic constants by VASP's optB88-vdW: in a polycrystal 6.83 km/s lengthwise and 3.57 in shear, from a bulk modulus of 220 GPa, a shear modulus of 94.5 GPa and a density of 7.41 g/cm³. Its acoustic impedance is 50.6 MRayl.", "The three waves' speeds in km/s are 6.27, 4.31 and 4.31 along a. Over all directions they range from 2.70 to 7.37.", "Debye temperature: 528 K, from a mean speed of 3.94 km/s, which is over the single crystal's directions and weights the slowest waves most.", "Cahill's model gives 1.27 W/(m K) at 300 K for the conductivity that its lattice would have as a glass, which is roughly the least that it could have.", "In optB88-vdW it is a metal, whose electrons carry and scatter heat, so Slack's estimate is left out."]}, "run_times": {"this_calculation": ["The learned potential PET-OMat, finite-difference Hessian to precondition DFT's relaxation, 3 runs (4 atoms): 1 to 8 s each on 4 vCPUs (AMD EPYC), summing to 17 s.", "VASP, optB88-vdW relaxation in a fixed cell for the elastic constants, 3 runs (4 atoms, 19×19×19 k-mesh, spin-polarised): from 2.5 min (1 step) to 15 min (3 steps) on 16 vCPUs (AMD EPYC), summing to 29 min.", "Together these used 7.9 vCPU-hours."]}}